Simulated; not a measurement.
{"formula": "Y4Mg5In", "space_group": "C2/m", "property": "plasma frequency and Fermi velocity", "method": {"name": "r²SCAN", "program": "The DFT code and BoltzTraP2 26.3.1", "known_error": "In our tests on 28 metals, its plasma frequencies missed the measured ones by 13% in the median and were mostly too high, most of all in the magnets Fe and FeSn, at 1.7 and 2.6 times the measured."}, "notes": ["BoltzTraP2 interpolated the bands from 668 irreducible k-points. The sums over the Fermi surface are at 300 K, without spin–orbit coupling. The plasma frequency is Drude's, unscreened. All electrons are taken to have one mean free path λ, which isn't calculated. Correlations that make electrons heavier are left out.", "These are the figures of the magnetic order that is given, and can change much with that order."], "caution": "The crystal's structure or ground state is in some doubt; see the notes after the results.", "values": {"plasma_frequency_eV": 2.81, "rms_fermi_velocity_1e5_m_per_s": 3.67, "resistivity_times_mean_free_path_1e-16_ohm_m2": 24.9, "lowest_plasma_frequency_eV": 2.65, "highest_plasma_frequency_eV": 3.09, "resistivity_times_mean_free_path_along_best_axis_1e-16_ohm_m2": 22.1, "resistivity_times_mean_free_path_along_worst_axis_1e-16_ohm_m2": 26.6, "spin_polarisation_of_current_percent": 2}, "structure": {"cell": {"a": 15.732, "b": 5.277, "c": 6.571, "beta": 105.23}, "sites": [["Y", "4i", 0.1936, 0, 0.8055], ["Y", "4i", 0.4023, 0, 0.6081], ["Mg", "2a", 0, 0, 0], ["Mg", "4i", 0.2003, 0, 0.3015], ["Mg", "4i", 0.4009, 0, 0.0867], ["In", "2c", 0, 0, 0.5]], "relaxed_in": "r²SCAN", "starting_structure": "a calculated one from the Alexandria database"}, "ground_state": {"method": "r²SCAN", "program": "dft", "energy_above_hull_meV_per_atom": 23, "magnetic_order": "ferromagnetic", "kind_of_order_is_decided_in_this_method": false}, "notes_on_the_results": {"notes": ["The plasma frequency is 3.09 eV at 6° from the normal to the bc plane, 2.67 along b and 2.65 at 6° from c, with a root mean square of 2.81.", "The resistivity times λ is 22.1 × 10⁻¹⁶ Ω m² at 14° from the normal to the bc plane, 26.5 at 14° from c and 26.6 along b, with a harmonic mean of 24.9.", "The mean plasma frequency is 2.00 eV for the majority spin and 1.97 eV for the minority spin, which add in squares. In these sums the two spins have 0.33 and 0.26 states per eV and atom, with root-mean-square velocities of 3.51 and 3.86 × 10⁵ m/s. With one relaxation time, the current's spin polarisation is 2%, in favour of the majority spin.", "The remaining notes are on the crystal's structure and ground state.", "The magnetic order is undecided, since the lowest states are too close to rank with confidence. DFT often gives a metal weak moments that the real one lacks, so this one's may not be real."]}, "run_times": {"this_property": ["r²SCAN single point with band energies, 5 runs (10 atoms, 384 k-points, spin-polarised): from 29 s (bands at 262 k-points) to 53 s (bands at 320 k-points) on 16 vCPUs (AMD EPYC), summing to 3.5 min.", "BoltzTraP2, band interpolation and Boltzmann transport, 3 runs (10 atoms, 12 bands): from 4 s (88 irreducible k-points) to 7 s (668 irreducible k-points) on 4 vCPUs (AMD EPYC), summing to 15 s.", "Together these used 58 vCPU-minutes."]}}